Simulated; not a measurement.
{"formula": "NaAg2ZnF6", "space_group": "P2_1/c", "property": "orbital make-up of the electronic states", "method": {"name": "r²SCAN, with Löwdin's projections of the states", "program": "our DFT code", "known_error": "In our tests on 61 crystals, our DFT code and VASP agreed within 0.05 eV on a centre and 1 point on a share nine times in ten, but another choice of orbitals often changes a share by 10 to 60% of itself, and typically moves a centre by 0.1 eV, or by 0.3 for an early metal's d and 0.7 for a metal's p."}, "notes": ["Our DFT code projects the states on free atoms' orbitals, made orthogonal by Löwdin's method, and our own script averages over energy, so counts and shares are approximate.", "A shell's centre is the mean energy of the middle 80% of its filled states, over all its element's atoms, and its marks are the means around their 10% and 90% points. Its count includes its share of the bonds, so a formally empty shell has one too.", "What a shell has below the lowest energy that is counted, as in the 2s bands of N, O and F, is left out, so its count can be short.", "In our tests against measurement (in arXiv:1505.05245 and arXiv:2007.11150), r²SCAN put the d states of Zn and Cd 1.6 to 3.2 eV too high.", "Energies are from the Fermi level, and states are counted down to −12 eV, or −17 for Zn 3d. A shell may have gaps between its marks, so its centre is a mean and needn't be a level. Weight in a distant band can pull a mark far out, and the centre too.", "Densities of states are of both spins, and are converged to about 5%, except beside narrow peaks and in dips. Those at the Fermi level are averaged over about 0.1 eV, so beside a steep edge they take in its tail.", "The rest of the states lies in shells that aren't named, such as most elements' outer s, or in no orbital, as between the atoms. Most metals' empty p shells aren't projected on, so their neighbours' counts and shares take in part of that weight.", "The remaining notes are on the crystal's structure and ground state.", "Without a U, r²SCAN can turn an insulating oxide or halide with moments into a metal.", "r²SCAN can give a metal moments that are too large, or that the real one lacks, and can choose the wrong order."], "caution": "The crystal's structure or ground state is in some doubt; see the notes after the results.", "values": {"filled_shells": {"Ag 4d": {"electrons_per_atom": 9.6, "centre_eV": -1.79, "lower_mark_eV": -4.2, "upper_mark_eV": -0.7}, "Zn 3d": {"electrons_per_atom": 10.0, "centre_eV": -4.0, "lower_mark_eV": -5.4, "upper_mark_eV": -1.9}, "F 2p": {"electrons_per_atom": 5.7, "centre_eV": -3.67, "lower_mark_eV": -5.4, "upper_mark_eV": -1.3}}, "states_at_the_fermi_level_per_eV_per_atom": 0.17, "mean_states_per_eV_per_atom_in_ranges_from_the_fermi_level": {"−1.5 to 0 eV": 0.88, "−0.3 to 0 eV": 0.22, "0 to 0.3 eV": 0.23, "0 to 1.5 eV": 0.067}, "shares_at_the_fermi_level_percent": {"Ag 4d": 67, "F 2p": 31, "Zn 3d": 1, "the rest": 2}, "states_at_the_fermi_level_per_eV_per_atom_of_its_element": {"Ag 4d": 0.56, "Zn 3d": 0.009, "F 2p": 0.085}}, "structure": {"cell": {"a": 5.466, "b": 5.842, "c": 9.684, "beta": 123.4}, "sites": [["Na", "2a", 0, 0, 0], ["Ag", "4e", 0.2086, 0.0776, 0.7313], ["Zn", "2d", 0.5, 0, 0.5], ["F", "4e", 0.1503, 0.1881, 0.4381], ["F", "4e", 0.2326, 0.7245, 0.4115], ["F", "4e", 0.4172, 0.0801, 0.2655]], "relaxed_in": "r²SCAN", "starting_structure": "a calculated one from the Alexandria database"}, "ground_state": {"method": "r²SCAN", "program": "our DFT code", "energy_above_hull_meV_per_atom": 28, "magnetic_order": "ferromagnetic", "kind_of_order_is_decided_in_this_method": false}, "notes_on_the_results": {"notes": ["Within 1.5 eV of the Fermi level the density of states, per eV and atom and averaged over about 0.1 eV, is highest (1.58) at the lower end of that range. Within 1.5 eV of the Fermi level it is lowest (0.000) at the upper end of that range.", "The remaining notes are on the crystal's structure and ground state.", "The magnetic order is undecided, since the lowest states are too close to rank with confidence."]}, "run_times": {"this_property": ["Our DFT code, r²SCAN single point with density of states (20 atoms, 210 k-points, 1,056-point k-mesh for the density of states, spin-polarised): 3.7 min on 16 vCPUs (Intel Xeon)."]}}